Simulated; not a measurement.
{"formula": "FeAs", "space_group": "P6_3/mmc", "property": "altermagnetism and spin splitting", "method": {"name": "r²SCAN", "program": "dft", "known_error": "Its classing of a given order agreed with a second analysis for all 137 antiferromagnets in our tests, so it is as sure as the calculated order and structure."}, "notes": ["The remaining notes are on the crystal's structure and ground state.", "r²SCAN puts the magnetic metals Cr, Fe and Co too low in energy beside many of their compounds, so one that has been made can seem unstable, most of all where that element is among its competing phases.", "r²SCAN can give a metal moments that are too large, or that the real one lacks, and can choose the wrong order."], "caution": "The crystal's structure or ground state is in some doubt; see the notes after the results.", "structure": {"cell": {"a": 3.715, "c": 5.043}, "sites": [["Fe", "2a", 0, 0, 0], ["As", "2c", "1/3", "2/3", 0.25]], "relaxed_in": "r²SCAN", "starting_structure": "a calculated one from the Open Quantum Materials Database"}, "values": {"is_altermagnet": false, "largest_spin_moment_within_a_sphere_μB": 2.49, "best_other_order_less_best_altermagnet_meV_per_magnetic_atom": -205}, "measured": ["Measured on FeAs (orthorhombic MnP-type, Pnma): ordered moment 0.5 μB (powder, for Fe, 12 K, neutron diffraction).", "Measured on FeAs (MnP type): ordered moment 0.5 μB (for Fe, helical magnetic structure)."], "ground_state": {"method": "r²SCAN", "program": "dft", "energy_above_hull_meV_per_atom": 48, "magnetic_order": "antiferromagnetic"}, "notes_on_the_results": {"notes": ["In the calculated order, spins are parallel out to 2.52 Å, and opposed in 2/3 of the Fe–Fe pairs at 3.72 Å and in 2/3 at 4.49 Å. The real crystal's pattern can be another.", "It isn't an altermagnet, since a translation takes one spin's atoms to the other's, which makes the two spins' bands the same at every k-point. Of the orders that were searched, the best altermagnet lies 205 meV per Fe higher. That compares the best order of each sort on the structure and k-points of the search's rougher runs, and so leaves out what each gains by relaxing.", "The remaining notes are on the crystal's structure and ground state.", "Another structure of this formula, a measured one (COD 9007667) in space group Pnma, lies 48 meV per atom below the crystal.", "In its magnetic order, a distortion strains the crystal by up to 1.7% and shifts atoms by up to 0.05 Å, which is averaged out in the structure that is given."]}}